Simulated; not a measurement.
{"formula": "BaHo2ZnO5", "space_group": "Pnma", "property": "relaxed structure and ground state", "method": {"name": "r²SCAN+D4", "program": "our DFT code", "in_general": "The crystal is relaxed with density functional theory in our DFT code, a plane-wave PAW code, using r²SCAN+D4, with spin. That is r²SCAN, a meta-GGA functional, with the D4 correction for dispersion forces. DFT starts from a learned potential's guess (PET-MAD or PET-OMat) where that lies near the starting structure, and from the starting structure too where the guess goes far. A few collinear magnetic orders are tried wherever a moment survives, and the relaxation keeps the starting symmetry unless such an order lowers it. All this is at 0 K, for perfectly ordered crystals, without zero-point energy, spin–orbit coupling or a Hubbard U. D4 adds an attraction between pairs of atoms, whose strength goes by their elements, their numbers of neighbours and their estimated charges, and a term for triples. For many elements the pairs' strength can change abruptly with the number of neighbours, which put steps of up to 40 meV per atom in the energies of their measured crystals as we scaled the cells. Such steps turned up with Be, Na, Mg, K, Ca, Cr, Mn, Fe, Co, Ni, Rb, Sr, Tc, Ru, Pd, In, Sn, Cs, Ba, Eu, Re, Os, Tl and Pb, though seldom with some of them. Smaller ones, of up to about 7 meV per atom, also turned up with some of the other elements, most often Mo and W.", "caveats": ["Holding 4f in the core leaves false steps in formation energy. Beyond La's own error against measurement, our sesquioxides in plain r²SCAN are bound too weakly by 0.4 eV for each Pr, 0.25 for Nd and 0.1 for Sm, and too strongly by up to 0.1 for Tb to Er and 0.2 for Tm.", "The steps are smaller in alloys. The energy above competing phases mostly cancels these steps. A frozen 4f shell overstates the lanthanides' contraction. In our r²SCAN tests against measured cells, insulators' volumes were typically 2% too large with Pr or Nd and 1 to 2% too small with Dy to Tm, against 0.5% too large with Y, La or Lu.", "Our PAW files hold the 4f electrons of Ho in the core, as those of a trivalent ion, so its 4f moments and levels are left out unless a method treats that shell by name."]}, "notes": ["Ho is calculated as trivalent, with its 4f electrons held in the core, so their moment and levels are left out. Its PAW file is pslibrary's, regenerated by Quantum ESPRESSO 7.5's atomic code with an added f projector that was set by agreement with VASP.", "Holding 4f in the core leaves false steps in formation energy. Beyond La's own error against measurement, our sesquioxides in plain r²SCAN are bound too weakly by 0.4 eV for each Pr, 0.25 for Nd and 0.1 for Sm, and too strongly by up to 0.1 for Tb to Er and 0.2 for Tm. Gd's and Lu's, with 4f in the valence, are 0.15 and 0.2 too weak on that scale. The steps are smaller in alloys. The energy above competing phases mostly cancels these steps. A frozen 4f shell overstates the lanthanides' contraction. In our r²SCAN tests against measured cells, insulators' volumes were typically 2% too large with Pr or Nd and 1 to 2% too small with Dy to Tm, against 0.5% too large with Y, La or Lu.", "The dispersion term of r²SCAN+D4 can change abruptly with an atom's number of neighbours. As we scaled measured crystals' cells, this put steps of up to 10 meV per atom in the energies of some with Ba. We didn't check this crystal or its elements' references for such a step. One could make its cell and energy wrong."], "structure": {"cell": {"a": 12.24, "b": 5.67, "c": 7.009}, "sites": [["Ba", "4c", 0.1003, 0.25, 0.0777], ["Ho", "4c", 0.2078, 0.25, 0.6209], ["Ho", "4c", 0.4255, 0.25, 0.9008], ["Zn", "4c", 0.3491, 0.25, 0.3091], ["O", "4c", 0.3989, 0.25, 0.5759], ["O", "8d", 0.0656, 0.5021, 0.6655], ["O", "8d", 0.2246, 0.0008, 0.3598]], "relaxed_in": "r²SCAN+D4", "starting_structure": "a measured one from the Crystallography Open Database", "before_relaxation": {"space_group": "Pnma", "cell": {"a": 12.348, "b": 5.714, "c": 7.074}, "sites": [["Ba", "4c", 0.0997, 0.25, 0.0765], ["Ho", "4c", 0.208, 0.25, 0.6201], ["Ho", "4c", 0.4256, 0.25, 0.8995], ["Zn", "4c", 0.3504, 0.25, 0.3099], ["O", "4c", 0.4029, 0.25, 0.577], ["O", "8d", 0.0719, 0.503, 0.6618], ["O", "8d", 0.2218, 0.004, 0.3447]]}}, "values": {"volume_Å3_per_atom": 13.51, "density_g_per_cm3": 8.36, "formation_energy_eV_per_atom": -3.258, "band_gap_eV": 3.65, "least_direct_gap_eV": 3.65, "magnetic_order_without_4f_moments": "none"}, "measured": ["Measured at an unlisted temperature: a = 12.348 Å, b = 5.714 Å and c = 7.074 Å (Nakamura et al., Journal of the Ceramic Society of Japan 126, 292, 2018; COD 1549363). The relaxed volume is 2.5% smaller. In the measured cell, the relaxed fractional coordinates put every atom within 0.12 Å of its measured place."], "notes_on_the_results": {"notes": ["Relaxed BaHo₂ZnO₅: space group Pnma, 36 atoms in the primitive cell, 13.51 Å³ per atom, 8.36 g/cm³", "Neighbours: Ba has 11 O at 2.69 to 3.25 Å and 1 Zn at 3.18 Å. Ho1 and Ho2 have 7 O at 2.27 to 2.36 Å and 1 Zn at 2.79 to 3.01 Å. Zn has 5 O (1 at 1.97, 2 at 2.02 and 2 at 2.11 Å) and 2 Ho at 2.79 and 3.01 Å [ZnO₅ square pyramid]. O1 has 1 Zn at 1.97 Å, 2 Ho at 2.30 and 2.36 Å and 3 Ba (1 at 2.69 and 2 at 2.83 Å). O2 and O3 have 1 Zn at 2.02 to 2.11 Å, 3 Ho at 2.27 to 2.35 Å and 2 Ba at 2.87 to 3.25 Å. The shortest Ho–Ho distance is 3.31 Å, Ba–Ho 3.46 Å and Ba–Ba 3.91 Å.", "Formation energy: −3.258 eV per atom, from bcc Ba (space group Im-3m), hcp Ho (space group P6_3/mmc, with weak ferromagnetic 5d moments in r²SCAN+D4), hcp Zn (space group P6_3/mmc) and O₂ molecules.", "Magnetism: no moments survive from a start with parallel spins. Ho's 4f moment is left out, since its 4f electrons are held in the core.", "Band gap (r²SCAN+D4): 3.65 eV, direct, at Γ."]}, "run_times": {"this_calculation": ["The learned potential PET-OMat, first guess at the structure, which DFT may not use (36 atoms): 9 s on 4 vCPUs (AMD EPYC).", "Our DFT code, r²SCAN+D4 single point, 2 runs (36 atoms): 9 s (24 k-points, spin-polarised) and 65 s (80 k-points) on 16 vCPUs (AMD EPYC).", "Our DFT code, r²SCAN+D4 relaxation (36 atoms, 24 k-points, 5 steps): 16 s on 16 vCPUs (Intel Xeon).", "Our DFT code, r²SCAN+D4 single point with band energies (36 atoms, 24 k-points, bands at 60 k-points): 18 s on 16 vCPUs (AMD EPYC).", "Our DFT code, r²SCAN+D4 single point with band energies (36 atoms, 24 k-points, bands at 4 k-points): 18 s on 4 vCPUs (AMD EPYC).", "Together these used 31 vCPU-minutes."]}}